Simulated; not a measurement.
{"material": "Sr(111) on C(0001) (graphite structure)", "family": "metal films on covalent crystals", "design": {"metal": "Sr(111)", "substrate": "graphite(0001)"}, "interface": "Sr(111) on C(0001) (graphite structure)", "metal_structure": "fcc", "model": "A clean film on a clean face, at 0 K. It is strained to a common cell with at least six of its atoms to a layer, and never to a smaller one or a multiple of that, even where the two lattices match, so it usually meets the face at many different sites. The work of adhesion is the work to part them, or twice the metal's surface energy if that is less. The contact angle follows from it by the Young–Dupré equation.", "method": "r²SCAN+rVV10 with PAW at 450 eV, in the DFT code. The learned potential PET-MAD searched for the face's reconstruction and the film's placing, and DFT relaxed the lowest that it found, with the ceramic's lower half held and the film's outer layers rigid. There is no dipole correction. The ceramic's surface energy is for a slab 50 Å thick, with four times the layers of the one under the film and all its atoms free, by r²SCAN+rVV10, with its own PAW datasets and a smooth cutoff centred on 450 eV, with a dipole correction and 0.05 eV of smearing. A slab half as thick gives the same within 1%. Each material's crystal, the ceramic's surface energy, the metal's and an insulator's band edges were calculated once beforehand, and aren't among this design's timed runs. The crystals and edges are from the DFT code, and a surface energy whose method isn't given above is from the DFT code.", "check_against_measurements": {"summary": "This method failed its check. The work of adhesion was compared with published wetting, mostly read at second hand. Nearly all is of liquid drops, whose works were divided by 0.78, the median ratio of the liquids' measured tensions to the calculated surface energies. On 27 pairs, changes were 0.65 J/m² off, where 0.45 was allowed and predicting none gives 0.61, and the values were 0.7 J/m² too high on average, perhaps because the measured faces were oxidised. Changes of metal on one crystal were 0.44 off, against 0.70, and changes of crystal 0.92, against 0.36. The angle was not scored, and the height and the barrier are unchecked. Only six of the listed crystals were compared, and no film of Sb, Bi or a compound.", "properties": {}}, "caution": "Some of these results are doubtful; see the notes after them.", "work_of_adhesion_J_per_m2": 0.86, "work_to_part_J_per_m2": 0.92, "work_to_part_before_sides_relax_J_per_m2": 0.95, "work_to_part_by_PET_MAD_J_per_m2": 0.51, "given_back_as_sides_relax_J_per_m2": {"film": 0.01, "ceramic": 0.02}, "contact_angle_degrees": 0, "metal_surface_energy_J_per_m2": 0.43, "ceramic_surface_energy_mean_of_both_faces_J_per_m2": 0.22, "first_layer_above_highest_ceramic_atom_angstrom": 2.56, "first_layer_to_nearest_ceramic_atom": {"Sr–C": {"least_angstrom": 2.7, "mean_angstrom": 2.75, "film_atoms": 6, "film_atoms_near_the_least": 6, "near_means_within_angstrom": 0.35}}, "in_the_top_angstrom_of_a_cell_of_the_bare_face": "2 C", "area_angstrom2": 94.0, "film_principal_strains": [0.048, -0.0621], "angle_as_laid_between_film_shortest_in_plane_bond_and_face_shortest_repeat_degrees": 13.9, "k_mesh": [3, 3, 1], "structure_relaxed_by_PET_MAD": {"cell_angstrom": [[-2.455, 8.505, 0.0], [-9.82, -4.252, 0.0], [0.0, 0.0, 35.185]], "elements": ["C", "C", "C", "C", "C", "C", "C", "C", "C", "C", "C", "C", "C", "C", "C", "C", "C", "C", "C", "C", "C", "C", "C", "C", "C", "C", "C", "C", "C", "C", "C", "C", "C", "C", "C", "C", "C", "C", "C", "C", "C", "C", "C", "C", "C", "C", "C", "C", "C", "C", "C", "C", "C", "C", "C", "C", "C", "C", "C", "C", "C", "C", "C", "C", "C", "C", "C", "C", "C", "C", "C", "C", "C", "C", "C", "C", "C", "C", "C", "C", "C", "C", "C", "C", "C", "C", "C", "C", "C", "C", "C", "C", "C", "C", "C", "C", "C", "C", "C", "C", "C", "C", "C", "C", "C", "C", "C", "C", "C", "C", "C", "C", "C", "C", "C", "C", "C", "C", "C", "C", "C", "C", "C", "C", "C", "C", "C", "C", "C", "C", "C", "C", "C", "C", "C", "C", "C", "C", "C", "C", "C", "C", "C", "C", "Sr", "Sr", "Sr", "Sr", "Sr", "Sr", "Sr", "Sr", "Sr", "Sr", "Sr", "Sr", "Sr", "Sr", "Sr", "Sr", "Sr", "Sr", "Sr", "Sr", "Sr", "Sr", "Sr", "Sr"], "positions_angstrom": [[-8.63, -2.143, 5.5], [-9.857, -0.017, 5.5], [-11.085, 2.109, 5.5], [-6.174, -2.143, 5.5], [-7.402, -0.017, 5.5], [-8.63, 2.109, 5.5], [-9.857, 4.235, 5.5], [-4.947, -0.017, 5.5], [-6.174, 2.109, 5.5], [-7.402, 4.235, 5.5], [-2.492, -0.017, 5.5], [-3.719, 2.109, 5.5], [-4.947, 4.235, 5.5], [-6.174, 6.362, 5.5], [-2.492, 8.488, 5.5], [-1.264, 2.109, 5.5], [-2.492, 4.235, 5.5], [-3.719, 6.362, 5.5], [-7.402, -1.434, 5.5], [-8.63, 0.692, 5.5], [-9.857, 2.818, 5.5], [-4.947, -1.434, 5.5], [-6.174, 0.692, 5.5], [-7.402, 2.818, 5.5], [-8.63, 4.944, 5.5], [-3.719, 0.692, 5.5], [-4.947, 2.818, 5.5], [-6.174, 4.944, 5.5], [-1.264, 0.692, 5.5], [-2.492, 2.818, 5.5], [-3.719, 4.944, 5.5], [-4.947, 7.07, 5.5], [-8.63, -3.561, 5.5], [-9.857, -1.434, 5.5], [-11.085, 0.692, 5.5], [-2.492, 7.07, 5.5], [-8.593, -2.126, 9.065], [-9.82, 0.0, 9.065], [-11.048, 2.126, 9.065], [-6.138, -2.126, 9.065], [-7.365, 0.0, 9.065], [-8.593, 2.126, 9.065], [-9.82, 4.252, 9.065], [-4.91, 0.0, 9.065], [-6.138, 2.126, 9.065], [-7.365, 4.252, 9.065], [-2.455, 0.0, 9.065], [-3.683, 2.126, 9.065], [-4.91, 4.252, 9.065], [-6.138, 6.378, 9.065], [0.0, 0.0, 9.065], [-1.228, 2.126, 9.065], [-2.455, 4.252, 9.065], [-3.683, 6.378, 9.065], [-8.593, -0.709, 9.065], [-9.82, 1.418, 9.065], [-11.048, 3.544, 9.065], [-6.138, -0.709, 9.065], [-7.365, 1.418, 9.065], [-8.593, 3.544, 9.065], [-7.365, -2.835, 9.065], [-4.91, 1.418, 9.065], [-6.138, 3.544, 9.065], [-7.365, 5.67, 9.065], [-2.455, 1.418, 9.065], [-3.683, 3.544, 9.065], [-4.91, 5.67, 9.065], [-3.683, -0.709, 9.065], [-9.82, -2.835, 9.065], [-1.228, 3.544, 9.065], [-2.455, 5.67, 9.065], [-3.683, 7.796, 9.065], [-8.592, -2.118, 13.077], [-9.82, 0.009, 13.075], [-11.047, 2.135, 13.078], [-6.137, -2.118, 13.079], [-7.364, 0.008, 13.076], [-8.592, 2.135, 13.078], [-9.82, 4.261, 13.077], [-4.909, 0.009, 13.079], [-6.137, 2.135, 13.078], [-7.364, 4.261, 13.08], [-2.454, 0.008, 13.079], [-3.682, 2.135, 13.079], [-4.909, 4.261, 13.08], [-6.137, 6.387, 13.08], [0.001, 0.008, 13.078], [-1.227, 2.135, 13.076], [-2.454, 4.261, 13.078], [-3.682, 6.387, 13.078], [-7.364, -1.409, 13.077], [-8.592, 0.717, 13.075], [-9.82, 2.844, 13.077], [-4.909, -1.409, 13.079], [-6.137, 0.717, 13.077], [-7.364, 2.844, 13.079], [-8.592, 4.97, 13.078], [-3.682, 0.717, 13.079], [-4.909, 2.844, 13.079], [-6.137, 4.97, 13.08], [-1.227, 0.717, 13.077], [-2.454, 2.844, 13.077], [-3.682, 4.97, 13.078], [-4.909, 7.096, 13.079], [-8.592, -3.535, 13.076], [-9.82, -1.409, 13.074], [-11.047, 0.717, 13.076], [-2.454, 7.096, 13.078], [-8.604, -2.015, 16.559], [-9.834, 0.11, 16.515], [-11.061, 2.237, 16.548], [-6.148, -2.015, 16.59], [-7.374, 0.107, 16.504], [-8.606, 2.232, 16.564], [-9.836, 4.363, 16.454], [-4.919, 0.111, 16.549], [-6.152, 2.238, 16.518], [-7.383, 4.363, 16.586], [-2.464, 0.118, 16.572], [-3.699, 2.244, 16.576], [-4.926, 4.37, 16.56], [-6.144, 6.489, 16.532], [-12.288, 4.37, 16.582], [-1.241, 2.248, 16.476], [-2.466, 4.366, 16.538], [-3.697, 6.494, 16.518], [-8.604, -0.604, 16.481], [-9.832, 1.525, 16.562], [-11.06, 3.658, 16.561], [-6.145, -0.599, 16.574], [-7.38, 1.525, 16.544], [-8.605, 3.654, 16.518], [-7.38, -2.722, 16.52], [-4.926, 1.534, 16.557], [-6.157, 3.66, 16.52], [-7.376, 5.78, 16.583], [-2.47, 1.536, 16.518], [-3.698, 3.66, 16.584], [-4.919, 5.785, 16.588], [-3.691, -0.594, 16.516], [-9.83, -2.719, 16.516], [-1.241, 3.658, 16.56], [-2.464, 5.784, 16.453], [-3.692, 7.914, 16.586], [-16.716, 3.051, 19.113], [-17.61, 7.234, 19.1], [-20.743, 4.639, 19.08], [-13.631, 5.679, 19.1], [-21.837, 8.745, 19.12], [-14.945, 10.132, 19.129], [-14.086, 3.422, 22.701], [-15.274, 7.665, 22.69], [-18.176, 4.855, 22.695], [-21.027, 2.026, 22.671], [-19.374, 9.089, 22.682], [-22.272, 6.287, 22.702], [-11.537, 3.741, 26.183], [-12.765, 7.993, 26.183], [-15.629, 5.158, 26.183], [-18.493, 2.323, 26.183], [-16.856, 9.41, 26.183], [-19.721, 6.576, 26.183], [-16.175, 2.796, 29.685], [-17.402, 7.048, 29.685], [-20.266, 4.213, 29.685], [-13.31, 5.631, 29.685], [-21.494, 8.466, 29.685], [-14.538, 9.883, 29.685]]}, "structure_relaxed_by_DFT": {"cell_angstrom": [[-2.455, 8.505, 0.0], [-9.82, -4.252, 0.0], [0.0, 0.0, 35.185]], "elements": ["C", "C", "C", "C", "C", "C", "C", "C", "C", "C", "C", "C", "C", "C", "C", "C", "C", "C", "C", "C", "C", "C", "C", "C", "C", "C", "C", "C", "C", "C", "C", "C", "C", "C", "C", "C", "C", "C", "C", "C", "C", "C", "C", "C", "C", "C", "C", "C", "C", "C", "C", "C", "C", "C", "C", "C", "C", "C", "C", "C", "C", "C", "C", "C", "C", "C", "C", "C", "C", "C", "C", "C", "C", "C", "C", "C", "C", "C", "C", "C", "C", "C", "C", "C", "C", "C", "C", "C", "C", "C", "C", "C", "C", "C", "C", "C", "C", "C", "C", "C", "C", "C", "C", "C", "C", "C", "C", "C", "C", "C", "C", "C", "C", "C", "C", "C", "C", "C", "C", "C", "C", "C", "C", "C", "C", "C", "C", "C", "C", "C", "C", "C", "C", "C", "C", "C", "C", "C", "C", "C", "C", "C", "C", "C", "Sr", "Sr", "Sr", "Sr", "Sr", "Sr", "Sr", "Sr", "Sr", "Sr", "Sr", "Sr", "Sr", "Sr", "Sr", "Sr", "Sr", "Sr", "Sr", "Sr", "Sr", "Sr", "Sr", "Sr"], "positions_angstrom": [[-8.63, -2.143, 5.5], [-9.857, -0.017, 5.5], [-11.085, 2.109, 5.5], [-6.174, -2.143, 5.5], [-7.402, -0.017, 5.5], [-8.63, 2.109, 5.5], [-9.857, 4.235, 5.5], [-4.947, -0.017, 5.5], [-6.174, 2.109, 5.5], [-7.402, 4.235, 5.5], [-2.492, -0.017, 5.5], [-3.719, 2.109, 5.5], [-4.947, 4.235, 5.5], [-6.174, 6.362, 5.5], [-2.492, 8.488, 5.5], [-1.264, 2.109, 5.5], [-2.492, 4.235, 5.5], [-3.719, 6.362, 5.5], [-7.402, -1.434, 5.5], [-8.63, 0.692, 5.5], [-9.857, 2.818, 5.5], [-4.947, -1.434, 5.5], [-6.174, 0.692, 5.5], [-7.402, 2.818, 5.5], [-8.63, 4.944, 5.5], [-3.719, 0.692, 5.5], [-4.947, 2.818, 5.5], [-6.174, 4.944, 5.5], [-1.264, 0.692, 5.5], [-2.492, 2.818, 5.5], [-3.719, 4.944, 5.5], [-4.947, 7.07, 5.5], [-8.63, -3.561, 5.5], [-9.857, -1.434, 5.5], [-11.085, 0.692, 5.5], [-2.492, 7.07, 5.5], [-8.593, -2.126, 9.065], [-9.82, 0.0, 9.065], [-11.048, 2.126, 9.065], [-6.138, -2.126, 9.065], [-7.365, 0.0, 9.065], [-8.593, 2.126, 9.065], [-9.82, 4.252, 9.065], [-4.91, 0.0, 9.065], [-6.138, 2.126, 9.065], [-7.365, 4.252, 9.065], [-2.455, 0.0, 9.065], [-3.683, 2.126, 9.065], [-4.91, 4.252, 9.065], [-6.138, 6.378, 9.065], [0.0, 0.0, 9.065], [-1.228, 2.126, 9.065], [-2.455, 4.252, 9.065], [-3.683, 6.378, 9.065], [-8.593, -0.709, 9.065], [-9.82, 1.418, 9.065], [-11.048, 3.544, 9.065], [-6.138, -0.709, 9.065], [-7.365, 1.418, 9.065], [-8.593, 3.544, 9.065], [-7.365, -2.835, 9.065], [-4.91, 1.418, 9.065], [-6.138, 3.544, 9.065], [-7.365, 5.67, 9.065], [-2.455, 1.418, 9.065], [-3.683, 3.544, 9.065], [-4.91, 5.67, 9.065], [-3.683, -0.709, 9.065], [-9.82, -2.835, 9.065], [-1.228, 3.544, 9.065], [-2.455, 5.67, 9.065], [-3.683, 7.796, 9.065], [-8.701, -2.15, 12.404], [-9.928, -0.024, 12.402], [-11.156, 2.102, 12.405], [-6.246, -2.15, 12.411], [-7.473, -0.024, 12.407], [-8.701, 2.102, 12.408], [-9.928, 4.228, 12.405], [-5.018, -0.024, 12.413], [-6.246, 2.102, 12.412], [-7.473, 4.228, 12.414], [-2.563, -0.024, 12.409], [-3.791, 2.102, 12.41], [-5.018, 4.228, 12.412], [-6.246, 6.355, 12.412], [-0.108, -0.024, 12.404], [-1.335, 2.102, 12.402], [-2.563, 4.228, 12.406], [-3.79, 6.355, 12.408], [-7.473, -1.441, 12.408], [-8.7, 0.685, 12.406], [-9.928, 2.811, 12.407], [-5.018, -1.441, 12.413], [-6.245, 0.685, 12.412], [-7.473, 2.811, 12.414], [-8.7, 4.937, 12.411], [-3.79, 0.685, 12.412], [-5.018, 2.811, 12.413], [-6.245, 4.937, 12.415], [-1.335, 0.685, 12.405], [-2.563, 2.811, 12.406], [-3.79, 4.937, 12.41], [-5.018, 7.064, 12.411], [-8.7, -3.568, 12.404], [-9.928, -1.441, 12.402], [-11.155, 0.685, 12.404], [-2.563, 7.064, 12.406], [-8.65, -2.069, 15.749], [-9.875, 0.057, 15.719], [-11.103, 2.186, 15.748], [-6.193, -2.069, 15.776], [-7.42, 0.055, 15.73], [-8.648, 2.181, 15.761], [-9.876, 4.31, 15.689], [-4.966, 0.058, 15.764], [-6.193, 2.185, 15.734], [-7.423, 4.31, 15.779], [-2.511, 0.064, 15.768], [-3.742, 2.19, 15.772], [-4.968, 4.315, 15.764], [-6.192, 6.44, 15.742], [-12.333, 4.315, 15.755], [-1.286, 2.188, 15.695], [-2.51, 4.315, 15.744], [-3.738, 6.44, 15.74], [-8.647, -0.652, 15.699], [-9.876, 1.473, 15.752], [-11.106, 3.603, 15.751], [-6.192, -0.652, 15.776], [-7.423, 1.474, 15.759], [-8.652, 3.601, 15.737], [-7.424, -2.778, 15.739], [-4.968, 1.48, 15.764], [-6.197, 3.602, 15.737], [-7.421, 5.727, 15.772], [-2.513, 1.482, 15.733], [-3.741, 3.607, 15.772], [-4.967, 5.732, 15.781], [-3.74, -0.648, 15.735], [-9.879, -2.772, 15.717], [-1.284, 3.606, 15.748], [-2.512, 5.731, 15.692], [-3.74, 7.86, 15.769], [-16.762, 2.932, 18.336], [-17.672, 7.152, 18.324], [-20.811, 4.522, 18.315], [-13.651, 5.603, 18.321], [-21.887, 8.628, 18.374], [-15.018, 10.013, 18.385], [-13.993, 3.322, 21.808], [-15.161, 7.55, 21.791], [-18.084, 4.75, 21.79], [-20.913, 1.922, 21.764], [-19.261, 8.97, 21.766], [-22.184, 6.192, 21.818], [-11.354, 3.714, 25.273], [-12.582, 7.967, 25.273], [-15.446, 5.132, 25.273], [-18.31, 2.297, 25.273], [-16.674, 9.384, 25.273], [-19.538, 6.549, 25.273], [-15.992, 2.77, 28.775], [-17.219, 7.022, 28.775], [-20.083, 4.187, 28.775], [-13.127, 5.604, 28.775], [-21.311, 8.439, 28.775], [-14.355, 9.857, 28.775]]}, "work_of_adhesion_is_capped": "The calculated work to part is larger than the metal's own work of cohesion, so the work of adhesion is the latter. The work to part is the interface's, and a margin of under about 0.1 J/m² doesn't settle which would break first.", "notes_on_the_results": {"warnings": ["The ceramic itself would cleave for less than the work of adhesion, at 0.43 J/m².", "The film lies on a thinner slab than the surface energy is for, and wasn't tried on a thicker one.", "PET-MAD has no long-range dispersion, and widens the gaps between this crystal's layers. The lowest is held 6% too wide. DFT may have stopped before the upper ones closed, so a rise of the whole top layer isn't the film's doing, and the work to part may be a little low."]}, "run_times": ["search of a film's placings with PET-MAD (168 atoms): 281 s on 16 vCPUs (AMD EPYC).", "r²SCAN+rVV10 relaxation of a slab, 5 runs (24 to 168 atoms): 48 to 933 s each on 16 vCPUs (Intel Xeon)."]}